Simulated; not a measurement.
{"formula": "CoZn2Si", "space_group": "P6_3/mmc", "property": "relaxed structure and formation energy", "method": {"name": "r²SCAN", "program": "dft", "known_error": "On alloys and other crystals with few anions or none in our tests, it missed measured formation enthalpies by 0.05 eV per atom and volumes by 1.5% on average. Its competing phases and elements may have used any of our builds. Put on one zero, their energies agreed within 0.13 meV per atom in nine of ten, but about one magnetic run in fifty ended in another state."}, "notes": ["A learned potential took the relaxation's first steps, and DFT finished it. No distortion of lower symmetry was looked for, except any that an order of spins or orbitals brings, so the crystal may be unstable against one.", "The hull is built from a list of measured and predicted phases of these elements, in the same method. Most of those were relaxed by a learned potential and then loosely by DFT, which in a few left the potential's cell as it was.", "In our tests the cohesive energies of 22 transition metals missed by 0.4 eV per atom on average, and a compound carries its elements' errors in proportion.", "The states at the Fermi level are averaged over about 0.1 eV.", "The formation energy is relative to ferromagnetic fcc Co (lower in r²SCAN than its usual form), hcp Zn and diamond Si.", "Our list of phases has no other structure of this formula, so none was compared.", "r²SCAN puts the magnetic metals Cr, Fe and Co too low in energy beside many of their compounds, so one that has been made can seem unstable, most of all where that element is among its competing phases. In our tests, the formation energies of CoSb, Co₂P, Zr₂Co, HfCo₂, FeGe, FeSi and Cr₃Si lay about 0.1 to 0.2 eV per atom above measured ones, but those of Pt's alloys with Cr or Fe (CrPt₃, FePt, FePt₃ and Fe₃Pt) lay about as far below."], "values": {"formation_energy_eV_per_atom": -0.164, "energy_above_hull_meV_per_atom": 75, "cohesive_energy_eV_per_atom": 3.25, "band_gap_eV": 0.0, "states_at_fermi_level_per_eV_per_atom": 0.23, "unenhanced_sommerfeld_coefficient_mJ_per_K2_per_mol_of_atoms": 0.54, "density_g_per_cm3": 6.99, "volume_Å3_per_atom": 12.93, "magnetic_order": "none", "dimensions_of_bonding": 3, "is_polar": false, "nearest_neighbours_Å": {"Co–Si": 2.23, "Zn–Zn": 2.54}, "neighbours": {"Co": "3 Si at 2.23 Å and 8 Zn (2 at 2.60 and 6 at 2.63 Å)", "Zn": "4 Zn (3 at 2.54 and 1 at 2.78 Å), 4 Co (1 at 2.60 and 3 at 2.63 Å) and 3 Si at 2.63 Å", "Si": "3 Co at 2.23 Å and 6 Zn at 2.63 Å"}, "shortest_distances_of_other_pairs_Å": {"Co–Co": 3.87, "Si–Si": 3.87}, "lowest_mixture_of_other_formulas": [{"formula": "CoSi", "space_group": "P2_13", "share_of_atoms": 0.5, "formation_energy_eV_per_atom": -0.479, "structure_is_from": "the Materials Project"}, {"formula": "Zn", "share_of_atoms": 0.5}], "energy_above_that_mixture_meV_per_atom": 75}, "structure": {"cell": {"a": 3.87, "c": 7.975}, "sites": [["Co", "2c", "1/3", "2/3", 0.25], ["Zn", "4f", "1/3", "2/3", 0.5754], ["Si", "2b", 0, 0, 0.25]], "relaxed_in": "r²SCAN", "before_relaxation": {"source": "a calculated one from the Alexandria database", "space_group": "P6_3/mmc", "cell": {"a": 3.912, "c": 8.091}, "sites": [["Co", "2c", "1/3", "2/3", 0.25], ["Zn", "4f", "1/3", "2/3", 0.5751], ["Si", "2b", 0, 0, 0.25]]}}, "notes_on_the_results": {"notes": ["No lower state came from starting with parallel spins."]}, "run_times": {"relaxation_and_ground_state": ["The learned potential PET-OMat, first guess at the structure, which DFT may not use (8 atoms): 7 s on 4 vCPUs (AMD EPYC).", "r²SCAN single point, 5 runs (8 atoms): from 10 s (405 k-points, light settings) to 19 s (1,183 k-points) on 4 vCPUs (Intel Xeon), summing to 75 s.", "r²SCAN relaxation (8 atoms, 500 k-points, 6 steps): 22 s on 4 vCPUs (Intel Xeon).", "r²SCAN single point with band energies (8 atoms, 500 k-points, bands at 189 k-points): 30 s on 4 vCPUs (Intel Xeon).", "Together these used 8.9 vCPU-minutes."]}}